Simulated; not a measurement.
{"formula": "SmCuPb", "space_group": "P6_3mc", "property": "Seebeck coefficient against doping and temperature", "of": {"carriers": "holes"}, "method": {"name": "Boltzmann equation at a constant relaxation time, on r²SCAN's bands with spin–orbit coupling", "program": "VASP 6.6.1 and BoltzTraP2 26.3.1", "known_error": "In our tests on six undoped semimetals at 300 K, it had the wrong sign in four, and missed the measured coefficients by 9 to 177 μV/K. In later tests with our DFT code on ScAs and WSi₂, whose bands overlap by over 1 eV, it had the right signs, and missed their small coefficients by up to 7 μV/K. Our only test on a doped crystal whose bands overlap by over 0.1 eV in r²SCAN was Cu₃SbSe₄, which is really a semiconductor, and there it missed measured coefficients by up to 340 μV/K."}, "notes": ["The bands are VASP's, with its own PAW files, since our DFT code can't give spin–orbit coupling with the PAW files that we made to hold 4f in the core. So their gap without the coupling can differ from the ground state's.", "Each mass is that of one parabolic band with as many holes and the same conductivity or Seebeck coefficient. Those are of the holes alone, and count the undoped crystal's own among them.", "The values without an axis are for grains of all orientations side by side.", "While one sign of carrier conducts, the coefficient depends on how the relaxation time changes with energy, and not on its length. The second set of values has scattering in proportion to the density of states, which in doped crystals missed measurements by more, nearly always falling short, and sometimes had the wrong sign. Among undoped semimetals it had the measured sign in CoSi, NbP, NbAs, TaAs and ScAs, but on r²SCAN's bands not in Fe₂VAl.", "Doping only moves the Fermi level in the static crystal's bands, which is crude at 10²¹ per cm³. Phonon drag and polarons are left out, and whether the crystal can be so doped or so heated isn't calculated.", "The remaining notes are on the crystal's structure and ground state.", "A real form can lie above another if it is made at high pressure or temperature. DFT can also misrank two forms, as r²SCAN puts rutile above anatase, and hcp Co above bcc.", "Sm is calculated as trivalent, with its 4f electrons held in the core, so their moment and levels are left out. Its PAW file is pslibrary's, regenerated with an added f projector that was set by agreement with VASP.", "The ground state's values with spin–orbit coupling are our DFT code's without it, plus the changes that VASP finds in r²SCAN, since our DFT code can't add it with our PAW files that hold 4f electrons in the core."], "caution": "Some of these results are doubtful; see the notes after them.", "structure": {"cell": {"a": 4.624, "c": 7.539}, "sites": [["Sm", "2a", 0, 0, 0], ["Cu", "2b", "1/3", "2/3", 0.1762], ["Pb", "2b", "1/3", "2/3", 0.7695]], "relaxed_in": "r²SCAN", "starting_structure": "a calculated one from the Materials Project"}, "values": {"net_doping_per_cm3": [1e+18, 1e+19, 1e+20, 1e+21], "seebeck_coefficient_microvolt_per_K": {"300 K": [-20, -20, -19, 5], "600 K": [-31, -31, -28, 16], "900 K": [-36, -35, -31, 22]}, "seebeck_coefficient_with_scattering_by_density_of_states_microvolt_per_K": {"300 K": [23, 23, 29, -36], "600 K": [49, 49, 49, -45], "900 K": [44, 44, 40, -35]}, "seebeck_coefficient_by_axis_microvolt_per_K": {"a": {"300 K": [-18, -18, -17, -2], "600 K": [-27, -27, -24, 5], "900 K": [-30, -30, -28, 10]}, "c": {"300 K": [-33, -32, -29, 29], "600 K": [-55, -55, -47, 54], "900 K": [-61, -60, -50, 64]}}, "conductivity_over_relaxation_time_1e18_per_ohm_m_s": {"300 K": [56, 56, 53, 53], "600 K": [57, 57, 54, 54], "900 K": [59, 58, 57, 55]}, "conductivity_over_relaxation_time_by_axis_1e18_per_ohm_m_s": {"a": {"300 K": [72, 72, 69, 62], "600 K": [72, 72, 69, 63], "900 K": [73, 73, 71, 65]}, "c": {"300 K": [25, 25, 23, 34], "600 K": [27, 27, 25, 34], "900 K": [30, 30, 29, 35]}}, "undoped_seebeck_coefficient_microvolt_per_K": {"300 K": -20, "600 K": -31, "900 K": -36}, "undoped_seebeck_coefficient_with_scattering_by_density_of_states_microvolt_per_K": {"300 K": 23, "600 K": 49, "900 K": 44}, "undoped_seebeck_coefficient_by_axis_microvolt_per_K": {"a": {"300 K": -18, "600 K": -27, "900 K": -30}, "c": {"300 K": -33, "600 K": -55, "900 K": -61}}, "undoped_conductivity_over_relaxation_time_1e18_per_ohm_m_s": {"300 K": 56, "600 K": 57, "900 K": 59}, "undoped_conductivity_over_relaxation_time_by_axis_1e18_per_ohm_m_s": {"a": {"300 K": 72, "600 K": 72, "900 K": 73}, "c": {"300 K": 25, "600 K": 27, "900 K": 30}}, "undoped_carriers_of_each_sign_per_cm3": {"300 K": 3.2e+20, "600 K": 3.5e+20, "900 K": 4.1e+20}, "fermi_level_below_the_valence_band_top_eV": {"300 K": [0.71, 0.72, 0.73, 1.04], "600 K": [0.73, 0.73, 0.75, 1.02], "900 K": [0.76, 0.76, 0.78, 1.0]}, "conductivity_mass_in_electron_masses": {"300 K": [0.25, 0.25, 0.26, 0.53], "600 K": [0.27, 0.27, 0.28, 0.53], "900 K": [0.3, 0.3, 0.31, 0.54]}, "seebeck_mass_in_electron_masses": {"300 K": [0.24, 0.24, 0.24, 0.16], "600 K": [0.23, 0.23, 0.23, 0.29], "900 K": [0.24, 0.24, 0.24, 0.38]}, "highest_power_factor_over_relaxation_time_1e10_W_per_m_K2_s": {"300 K": 0.18, "600 K": 1.3, "900 K": 2.6}, "doping_at_that_power_factor_per_cm3": {"300 K": 6e+20, "600 K": 1e+21, "900 K": 1e+21}, "seebeck_coefficient_at_that_power_factor_microvolt_per_K": {"300 K": 6, "600 K": 16, "900 K": 22}, "overlap_of_these_bands_eV": 0.83}, "ground_state": {"method": "r²SCAN", "program": "our DFT code", "energy_above_hull_meV_per_atom": 26, "magnetic_order_without_4f_moments": "none"}, "notes_on_the_results": {"notes": ["The undoped crystal's own electrons and holes change the coefficient by 10 μV/K or more up to 10²⁰ per cm³ at 300 K, up to 10²⁰ at 600 K and up to 10²¹ at 900 K, and the second set's often at heavier doping and lower temperature too. Those values, of which some even have their sign reversed, hang on the overlap, and on giving electrons and holes the same relaxation time. r²SCAN can close a real gap. In our DFT code and without spin–orbit coupling, HSE06 gives these bands no gap.", "The bands have an overlap of 0.83 eV, against an overlap of 0.80 eV without spin–orbit coupling. A narrow gap or an overlap can change much with the method, and these results with it. The 4f electrons of Sm are held in the core. That leaves out their moments, which would scatter the carriers, and their levels, which may lie in the gap and trap them.", "Within 0.3 eV of their top, the valence bands have maxima at a point near k = (0, 0, 0.17) (2 valleys). Here k is in the reciprocal axes of the conventional cell. Valleys with a barrier of under 15 meV between them count as one.", "BoltzTraP2 interpolated the bands from 671 k-points that symmetry leaves distinct, and misses further points in and around the overlap by about 2 meV.", "If the real crystal has a gap, even HSE06 may leave it too narrow or closed, since the structure was relaxed without one, which can move the bonds that set it.", "The undoped values hang on the overlap, and the coefficient above all on the assumption that electrons and holes have the same relaxation time. At 300, 600 and 900 K the two sets disagree even in its sign, so the bands alone don't settle it.", "The highest power factor is sought among the dopings of 10¹⁷ to 10²¹ per cm³ that give the coefficient the carriers' own sign, and leave the Fermi level within 0.5 eV of the overlap. At 600 and 900 K it is still rising at one of those limits. At 300, 600 and 900 K its coefficient is under 100 μV/K in size, so the carriers' own conduction of heat would leave a poor thermoelectric.", "The remaining notes are on the crystal's structure and ground state.", "The crystal lies 26 meV per atom above another structure of this formula, one from OQMD in space group F-43m."]}, "run_times": {"this_property": ["VASP, r²SCAN single point, 2 runs (6 atoms): 44 s (48 k-points, light settings) and 3.1 min (486 k-points) on 4 vCPUs (AMD EPYC).", "VASP, r²SCAN single point with band energies (6 atoms, 486 k-points, bands at 90 k-points): 2.2 min on 16 vCPUs (AMD EPYC).", "VASP, r²SCAN+SOC single point with band energies, 4 runs (6 atoms, 486 k-points): from 21 min (bands at 30 k-points) to 60 min (bands at 245 k-points) on 16 vCPUs (AMD EPYC), summing to 2.7 h.", "BoltzTraP2, band interpolation and Boltzmann transport (6 atoms, 22 bands, 671 irreducible k-points): 53 s on 4 vCPUs (Intel Xeon).", "BoltzTraP2, band interpolation and search for valleys (6 atoms, 22 bands, 671 irreducible k-points): 34 s on 4 vCPUs (Intel Xeon).", "Together these used 45 vCPU-hours."]}}